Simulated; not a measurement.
{"formula": "C12H8CuN10", "space_group": "P2_1/c", "property": "band gap", "method": {"name": "HSE06, without phonons or spin–orbit coupling", "program": "dft", "known_error": "In our tests on 44 magnetic insulators of 3d metals, HSE06 missed the measured gap, mostly an edge of absorption, by 0.7 eV on average, and was usually too wide."}, "notes": ["HSE06's band edges were sought on its k-mesh, at points where the ground state's bands lie at or near their edges, and where its own levels pointed to a narrower gap. So a place that symmetry doesn't fix is usually taken from those bands, and is only rough.", "Excitations within a partly filled d shell can absorb light far below this gap.", "Coordinates of k are in the reciprocal axes of the conventional cell.", "The remaining notes are on the crystal's structure and ground state.", "r²SCAN+rVV10 can choose the wrong magnetic order, or give one to a crystal that really has none."], "caution": "The crystal's structure or ground state is in some doubt; see the notes after the results.", "structure": {"cell": {"a": 7.109, "b": 12.888, "c": 7.52, "beta": 99.94}, "sites": [["Cu", "2a", 0, 0, 0], ["C", "4e", 0.0532, 0.2256, 0.0135], ["C", "4e", 0.213, 0.5631, 0.1901], ["C", "4e", 0.2509, 0.5782, 0.8917], ["C", "4e", 0.3249, 0.1808, 0.5865], ["C", "4e", 0.3358, 0.1362, 0.0773], ["C", "4e", 0.4332, 0.2291, 0.1069], ["N", "4e", 0.1349, 0.1819, 0.5385], ["N", "4e", 0.1455, 0.1349, 0.0316], ["N", "4e", 0.1545, 0.546, 0.323], ["N", "4e", 0.2271, 0.5764, 0.7337], ["N", "4e", 0.3056, 0.5868, 0.064], ["H", "4e", 0.1008, 0.7215, 0.5257], ["H", "4e", 0.392, 0.1054, 0.6093], ["H", "4e", 0.4062, 0.0614, 0.0913], ["H", "4e", 0.4131, 0.7312, 0.3543]], "relaxed_in": "r²SCAN+rVV10", "starting_structure": "a measured one from the Crystallography Open Database"}, "values": {"band_gap_eV": 4.0, "gap_type": "direct", "valence_top_at": "near k = (0.08, 0, −0.46)", "conduction_bottom_at": "near k = (0.08, 0, −0.46)", "least_direct_gap_eV": 4.0, "sizes_of_the_largest_moments_within_atomic_spheres_μB": {"Cu": 0.76}}, "ground_state": {"method": "r²SCAN+rVV10", "program": "dft", "energy_above_hull_meV_per_atom": 310, "band_gap_eV": 1.75, "magnetic_order": "ferromagnetic", "kind_of_order_is_decided_in_this_method": false}, "notes_on_the_results": {"notes": ["Both edges belong to the minority spin.", "The conduction bands are as low at Γ, to within 0.01 eV.", "The remaining notes are on the crystal's structure and ground state.", "Its volume ends 7% smaller than in the measured structure from which it began. The calculation leaves out thermal and zero-point expansion.", "The magnetic order is undecided, since the lowest states are too close to rank with confidence. The spins lie 7.1 Å or more apart and hardly couple, so they would be paramagnetic at all but the lowest temperatures."]}, "run_times": {"this_property": ["HSE06 single point with band energies (62 atoms, 12 k-points, bands at 9 k-points, spin-polarised): 1.8 min on 32 vCPUs (AMD EPYC)."]}}